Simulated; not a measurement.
{"formula": "NaGdO2", "space_group": "I4_1/amd", "property": "magnetic ground state among collinear orders", "method": {"name": "r²SCAN", "program": "dft", "known_error": "On compounds whose moments are Gd's in our tests, it told rightly whether a magnet has a net moment or is an antiferromagnet in 74 of 88, and gave a net moment to 14 of the 68 antiferromagnets. Its competing phases and elements may have used one too. Put on one zero, their energies agreed within 0.13 meV per atom in nine of ten, but about one magnetic run in fifty ended in another state."}, "notes": ["The moments are spins alone, and a site's is that within a sphere whose radius is about 0.4 of its atom's shortest bond.", "The gap in r²SCAN is typically 20 to 30% too narrow, by our tests."], "caution": "Some of these results are doubtful; see the notes after them.", "values": {"magnetic_order": "antiferromagnetic", "kind_of_order_is_decided_in_this_method": true, "net_moment_μB_per_formula_unit": 0.0, "site_moments_μB": {"Gd": [6.86, -6.86]}, "list_of_orders": [{"order": "the ground state's order (spins opposed in all of the Gd–Gd pairs at 3.50 Å and none at 4.65 Å)", "energy_meV_per_magnetic_atom": -5.6}, {"order": "spins opposed in 3/4 of the Gd–Gd pairs at 3.50 Å and half at 4.65 Å", "energy_meV_per_magnetic_atom": -4.7}, {"order": "spins opposed in half of the Gd–Gd pairs at 3.50 Å and all at 4.65 Å", "energy_meV_per_magnetic_atom": -3.9}, {"order": "spins opposed in half of the Gd–Gd pairs at 3.50 Å and none at 4.65 Å", "energy_meV_per_magnetic_atom": -2.8}, {"order": "parallel spins", "energy_meV_per_magnetic_atom": 0}]}, "structure": {"origin_choice": 2, "cell": {"a": 4.652, "c": 10.472}, "sites": [["Na", "4a", 0, 0.75, 0.125], ["Gd", "4b", 0, 0.25, 0.375], ["O", "8e", 0, 0.25, 0.153]], "relaxed_in": "r²SCAN", "starting_structure": "a measured one from the Crystallography Open Database"}, "measured": ["The measured magnetic order is antiferromagnetic, at low temperature (quoted by Kelly et al., Physical Review Materials, 2022).", "A real order can be non-collinear, or repeat over a longer distance than any of the few arrangements that are calculated."], "ground_state": {"method": "r²SCAN", "program": "dft", "energy_above_hull_meV_per_atom": 0}, "notes_on_the_results": {"notes": ["By their coarse meshes of k-points, the list's energies can be several meV off.", "Spins are opposed in all of the Gd–Gd pairs at 3.50 Å and in none at 4.65 Å. The spins form alternating (001) layers, 2.6 Å apart. The pairs that O bridges at over 140° are Gd–O–Gd at 4.65 Å (166°), all parallel.", "This is the lowest state found from six collinear starts. The list's distances and energies, per Gd, are from rougher runs with fewer k-points, on the structure relaxed from parallel spins. With the full k-points, and relaxed only where that promised a gain, this state lies 5.5 meV per Gd below parallel spins. Relaxing this order promised next to no gain, so its structure is the one to which the parallel start relaxed. The list leaves out further states, from −2.0 up."]}}